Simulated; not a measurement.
{"formula": "CdAl4As4Se", "space_group": "R3m", "property": "large polarons", "method": {"name": "r²SCAN, by Fröhlich's model and Feynman's solution of it, from the band masses, the Born charges and the vibrations at Γ", "program": "dft", "known_error": "In our tests on six simple semiconductors and halides, the electrons' coupling lay within 20% of the value that follows from measurements in five (listed by Devreese, arXiv:cond-mat/0004497) and was half of it in CuCl (whose measured phonon we took from memory), and holes, edges of d or f bands and compounds of Pb, Bi or Po weren't tested."}, "notes": ["Spin–orbit coupling is left out. Where an edge is made of the levels of As or Se, other than s levels, it can change that carrier's mass severalfold, and the other values change with the mass.", "Masses are in electron masses, at the polar phonons' energy from each band edge, and α is the Fröhlich coupling. The model leaves out short-range forces, which can trap a carrier whatever its α.", "Here k is in the reciprocal vectors of the cell that is given.", "The remaining notes are on the crystal's structure and ground state.", "The gap in r²SCAN is typically 20 to 30% too narrow, by our tests."], "values": {"electron_frohlich_coupling": 0.351, "electron_polaron_binding_meV": 13, "electron_polaron_mass_m_e": 0.38, "hole_frohlich_coupling": 0.459, "hole_polaron_binding_meV": 18, "hole_polaron_mass_m_e": 0.75, "mean_longitudinal_polar_phonon_meV": 38}, "structure": {"cell": {"a": 4.05, "c": 50.354}, "sites": [["Cd", "3a", 0, 0, 0], ["Al", "3a", 0, 0, 0.1964], ["Al", "3a", 0, 0, 0.4], ["Al", "3a", 0, 0, 0.5944], ["Al", "3a", 0, 0, 0.7982], ["As", "3a", 0, 0, 0.0512], ["As", "3a", 0, 0, 0.2455], ["As", "3a", 0, 0, 0.4491], ["As", "3a", 0, 0, 0.8473], ["Se", "3a", 0, 0, 0.642]], "relaxed_in": "r²SCAN", "starting_structure": "a calculated one, made by putting other elements into a structure from the Materials Project or the Crystallography Open Database and relaxing it with the learned potential PET-OMat"}, "ground_state": {"method": "r²SCAN", "program": "dft", "energy_above_hull_meV_per_atom": 11, "magnetic_order": "none"}, "notes_on_the_results": {"notes": ["ε∞ is 7.94 and ε₀ is 10.3, and 1/ε∞ − 1/ε₀, as a mean over directions, is 0.0291. The longitudinal polar modes that screen most lie between 21 and 49 meV.", "Electrons, at the zone-boundary point k = (0, 0.5, 1): the conductivity mass is 0.35, and α uses ⟨√m⟩² = 0.38. Summed over the polar modes, α is 0.35, and with a mean phonon of 38 meV the length √(ħ/2mω) is 16.3 Å. The polaron is bound by 13.3 meV, and its mass is 0.38. With the band's anisotropy, the coupling adds to the polaron's mass, to first order, as α = 0.39 would in a round band. By direction and band, the masses run from about 0.23 to 0.99 or more, so one mass stands for them only roughly. Another valley at Γ, 0.13 eV further from the gap, is left out.", "Holes, at Γ: the conductivity mass is 0.68, and α uses ⟨√m⟩² = 0.66, over 2 bands. Summed over the polar modes, α is 0.46, and with a mean phonon of 38 meV the length √(ħ/2mω) is 12.3 Å. The polaron is bound by 17.6 meV, and its mass is 0.75. With the band's anisotropy, the coupling adds to the polaron's mass, to first order, as α = 0.55 would in a round band. By direction and band, the masses run from about 0.12 to 5.6 or more, so one mass stands for them only roughly.", "Each band within 0.12 eV of an edge is calculated out to 0.4 Å⁻¹ from it, and interpolated smoothly between the calculated directions. The conductivity mass is from the carriers' mean squared speed in those bands, by Boltzmann's weights. Their kT is set to two fifths of the phonons' energy, so that a parabolic band's current would be carried at that energy.", "For the coupling and the range of masses, a band is taken as a parabola in each direction, which understates α and the polaron's mass where it flattens further out. Where it doesn't reach the phonons' energy, the parabola is fitted where it comes nearest to that, and is rough. In the coupling, a split-off band counts by its Boltzmann factor at 300 K, or is left out if it's over 0.04 eV away and flat in some direction. A polaron's mass is the conductivity mass times the factor that Feynman's whole solution gives for the ellipsoid that best fits its band."]}, "run_times": {"this_property": ["r²SCAN DFPT Γ-point phonons, permittivity and Born charges with their ground state (10 atoms, 100 k-points, 675-point k-mesh for the density and further k-points of its own for the field's response): 54 s on 16 vCPUs (AMD EPYC).", "r²SCAN single point with band energies (10 atoms, 49 k-points, bands at 98 k-points): 12 s on 16 vCPUs (AMD EPYC).", "r²SCAN single point with band energies, 3 runs (10 atoms, 49 k-points): from 13 s (bands at 3 k-points) to 32 s (bands at 56 k-points) on 4 vCPUs (AMD EPYC), summing to 60 s.", "Together these used 22 vCPU-minutes."]}}